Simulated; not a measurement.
{"formula": "Cs4BaF6", "space_group": "R-3c", "property": "spin–orbit splittings at the band edges", "method": {"name": "r²SCAN with spin–orbit coupling", "program": "dft", "known_error": "In our tests on 11 semiconductors with no atom heavier than tellurium, r²SCAN's split-off energies were typically 5% under the measured ones (in Carrier and Wei, arXiv:cond-mat/0403409), while its gaps are usually too narrow, and its spin splittings have had only one test against measurement (Sakano et al., arXiv:1205.3005)."}, "notes": ["The bands, and so the gap, were made self-consistent with spin–orbit coupling, with no atom moved.", "The crystal has an inversion, which with time reversal keeps every level twofold, so no band's spins are split.", "Coordinates of k are in the reciprocal axes of the conventional cell.", "The remaining notes are on the crystal's structure and ground state.", "The gap of a halide in r²SCAN is typically 25 to 35% too narrow, by our tests."], "structure": {"cell": {"a": 11.637, "c": 14.596}, "sites": [["Cs", "6a", 0, 0, 0.25], ["Cs", "18e", 0.3561, 0, 0.25], ["Ba", "6b", 0, 0, 0], ["F", "36f", 0.0261, 0.1886, 0.3959]], "relaxed_in": "r²SCAN", "starting_structure": "a calculated one from the Alexandria database"}, "values": {"r²SCAN_gap_without_the_coupling_eV": 6.33, "r²SCAN_gap_with_the_coupling_eV": 6.3, "valence_top_at": "near k = (0, 0, 1.25)", "conduction_bottom_at": "Γ", "valence_spin_splitting_meV": 0, "valence_spin_splitting_coefficient_α_eV_Å": 0, "conduction_spin_splitting_meV": 0, "conduction_spin_splitting_coefficient_α_eV_Å": 0}, "ground_state": {"method": "r²SCAN", "program": "dft", "energy_above_hull_meV_per_atom": 54, "magnetic_order": "none"}, "notes_on_the_results": {"notes": ["Without the coupling, neither edge is a threefold level that lies clear of the other bands, so no split-off energy is given."]}, "run_times": {"this_property": ["r²SCAN+SOC single point with band energies (22 atoms, 3×3×3 k-mesh, with a search for the band edges over many further k-points): 16 s on 16 vCPUs (Intel Xeon)."]}}